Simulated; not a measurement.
{"formula": "PdAu3Zn2", "space_group": "C2/m", "property": "relaxed structure and formation energy", "method": {"name": "r²SCAN", "program": "dft", "known_error": "On alloys and other crystals with few anions or none in our tests, it missed measured formation enthalpies by 0.05 eV per atom and volumes by 1.5% on average. Its competing phases and elements may have used any of our builds. Put on one zero, their energies agreed within 0.13 meV per atom in nine of ten, but about one magnetic run in fifty ended in another state."}, "notes": ["A learned potential took the relaxation's first steps, and DFT finished it. No distortion of lower symmetry was looked for, except any that an order of spins or orbitals brings, so the crystal may be unstable against one.", "The values with spin–orbit coupling rest on a further run, with no atom moved. All the others leave it out.", "The hull is built from a list of measured and predicted phases of these elements, in the same method. Most of those were relaxed by a learned potential and then loosely by DFT, which in a few left the potential's cell as it was.", "In our tests the cohesive energies of 22 transition metals missed by 0.4 eV per atom on average, and a compound carries its elements' errors in proportion.", "The states at the Fermi level are averaged over about 0.1 eV.", "A label such as Au1 counts that element's sites, in the structure's order.", "The formation energy is relative to fcc Pd (ferromagnetic in r²SCAN, unlike the real metal; the moments lower that metal by about 10 meV per Pd atom), fcc Au and hcp Zn.", "Our list of phases has no other structure of this formula, so none was compared."], "structure": {"cell": {"a": 14.513, "b": 4.096, "c": 6.636, "beta": 90.95}, "sites": [["Pd", "4i", 0.1521, 0, 0.2877], ["Au", "4i", 0.0644, 0, 0.8466], ["Au", "4i", 0.3153, 0, 0.013], ["Au", "4i", 0.3821, 0, 0.428], ["Zn", "4i", 0.2299, 0, 0.6581], ["Zn", "4i", 0.4592, 0, 0.7838]], "relaxed_in": "r²SCAN", "before_relaxation": {"source": "a calculated one from the Alexandria database", "space_group": "C2/m", "cell": {"a": 14.94, "b": 4.121, "c": 6.631, "beta": 90.61}, "sites": [["Pd", "4i", 0.1518, 0, 0.2856], ["Au", "4i", 0.0653, 0, 0.8481], ["Au", "4i", 0.3138, 0, 0.0179], ["Au", "4i", 0.3848, 0, 0.4307], ["Zn", "4i", 0.2301, 0, 0.6563], ["Zn", "4i", 0.4589, 0, 0.7929]]}}, "values": {"formation_energy_eV_per_atom": -0.239, "energy_above_hull_meV_per_atom": 60, "cohesive_energy_eV_per_atom": 3.12, "band_gap_eV": 0.0, "states_at_fermi_level_per_eV_per_atom": 0.28, "unenhanced_sommerfeld_coefficient_mJ_per_K2_per_mol_of_atoms": 0.67, "density_g_per_cm3": 13.94, "volume_Å3_per_atom": 16.44, "magnetic_order": "none", "formation_energy_with_spin_orbit_eV_per_atom": -0.244, "band_gap_with_spin_orbit_eV": 0.0, "states_at_fermi_level_with_spin_orbit_per_eV_per_atom": 0.29, "dimensions_of_bonding": 3, "is_polar": false, "nearest_neighbours_Å": {"Au–Zn": 2.58, "Pd–Zn": 2.65}, "neighbours": {"Pd": "5 Zn (2 at 2.65 and 3 at 2.69 Å) and 7 Au at 2.83 to 3.25 Å", "Au1": "3 Zn (2 at 2.58 and 1 at 2.73 Å), 5 Au (1 at 2.79, 2 at 2.84 and 2 at 2.86 Å) and 2 Pd at 3.17 and 3.25 Å [2 more Zn at 3.22 Å]", "Au2": "4 Zn (1 at 2.60, 1 at 2.64 and 2 at 3.07 Å), 5 Au (2 at 2.79, 2 at 2.84 and 1 at 2.90 Å) and 3 Pd (2 at 2.90 and 1 at 3.01 Å)", "Au3": "5 Zn at 2.60 to 2.72 Å, 2 Pd at 2.83 Å and 3 Au (2 at 2.86 and 1 at 2.90 Å)", "Zn1": "7 Au (5 at 2.64 to 2.73 and 2 at 3.07 Å), 3 Pd at 2.69 Å and 2 Zn at 3.00 Å", "Zn2": "5 Au (2 at 2.58, 2 at 2.60 and 1 at 2.72 Å), 2 Pd at 2.65 Å and 1 Zn at 3.09 Å"}, "lowest_mixture_of_other_formulas": [{"formula": "Au3Zn", "space_group": "Cmce", "share_of_atoms": 0.667, "formation_energy_eV_per_atom": -0.149, "structure_is_from": "the Materials Project"}, {"formula": "PdZn", "space_group": "P4/mmm", "share_of_atoms": 0.333, "formation_energy_eV_per_atom": -0.596, "structure_is_from": "the Materials Project"}], "energy_above_that_mixture_meV_per_atom": 60}, "notes_on_the_results": {"notes": ["No lower state came from starting with parallel or opposed spins."]}, "run_times": {"relaxation_and_ground_state": ["The learned potential PET-MAD, first guess at the structure, which DFT may not use (12 atoms): 14 s on 4 vCPUs (AMD EPYC).", "r²SCAN single point, 4 runs (12 atoms): from 25 s (48 k-points, spin-polarised) to 29 s (192 k-points, light settings) on 4 vCPUs (Intel Xeon), summing to 1.9 min.", "r²SCAN single point, 9 runs: from 6 s (12 atoms, 162 k-points, spin-polarised, light settings) to 56 s (24 atoms, 96 k-points, spin-polarised, light settings) on 16 vCPUs, summing to 4.2 min.", "r²SCAN relaxation, 2 runs (12 atoms): 36 s (225 k-points, 6 steps) and 51 s (480 k-points, 5 steps) on 16 vCPUs (Intel Xeon).", "r²SCAN single point with band energies (12 atoms, 240 k-points, bands at 315 k-points): 31 s on 16 vCPUs (Intel Xeon).", "r²SCAN single point with density of states (12 atoms, 135 k-points, 1,080-point k-mesh for the density of states): 9 s on 16 vCPUs (AMD EPYC).", "r²SCAN+SOC single point with density of states (12 atoms, 135 k-points, 1,080-point k-mesh for the density of states): 1.7 min on 16 vCPUs (Intel Xeon).", "Together these used 2.3 vCPU-hours."]}}